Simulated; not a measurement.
{"formula": "Ca2Cr2O5", "space_group": "Ima2", "property": "orbital make-up of the electronic states", "method": {"name": "r²SCAN+U (U = 1 eV on Cr), with Löwdin's projections of the states", "program": "our DFT code", "known_error": "In our tests on eleven compounds of Cr to Ni, VASP's U, which acts on other orbitals than our DFT code's, gave the d states 1 to 9 points more of the valence edge, in one made the lowest empty state another band's, and moved the d states' centre up by up to 0.4 eV and the anion's p down by up to 0.6 in the five where those were compared, while another choice of orbitals often changes a share by 10 to 60% of itself."}, "notes": ["Our DFT code projects the states on free atoms' orbitals, made orthogonal by Löwdin's method, and our own script averages over energy, so counts and shares are approximate.", "A shell's centre is the mean energy of the middle 80% of its filled states, over all its element's atoms, and its marks are the means around their 10% and 90% points. Its count includes its share of the bonds, so a formally empty shell has one too.", "What a shell has below the lowest energy that is counted, as in the 2s bands of N, O and F, is left out, so its count can be short.", "Energies are from the valence-band top, and states are counted down to −12 eV. A shell may have gaps between its marks, so its centre is a mean and needn't be a level. Weight in a distant band can pull a mark far out, and the centre too.", "The U lowers the filled states of the shell that it acts on and raises the empty ones, so these figures depend on its size.", "The shares of the highest filled and the lowest empty state are means over any states that are degenerate with them. Those within 0.3 eV can differ, since a flatter band nearby can outweigh that state.", "The rest of the states lies in shells that aren't named, such as most elements' outer s, or in no orbital, as between the atoms. Most metals' empty p shells aren't projected on, so their neighbours' counts and shares take in part of that weight.", "The empty d shell of Ca is projected on for the shares, and not for the counts.", "The d shell of Ca is wide enough to take in part of the neighbours' states, so its weight in the filled states can be too high.", "The remaining notes are on the crystal's structure and ground state.", "In our tests on oxides, the gap in r²SCAN with a U missed measured ones by 0.5 eV on average, and was about as often too wide as too narrow.", "r²SCAN+U can choose the wrong magnetic order, or give one to a crystal that really has none."], "structure": {"cell": {"a": 14.945, "b": 5.521, "c": 5.341}, "sites": [["Ca", "8c", 0.1039, 0.0213, 0], ["Cr", "4a", 0, 0, 0.4953], ["Cr", "4b", 0.25, 0.5663, 0.0489], ["O", "4b", 0.25, 0.6197, 0.4026], ["O", "8c", 0.013, 0.7483, 0.2466], ["O", "8c", 0.1357, 0.0576, 0.4856]], "relaxed_in": "r²SCAN+U (U = 1 eV on Cr)", "starting_structure": "a calculated one from the Materials Project"}, "values": {"filled_shells": {"Cr 3d": {"electrons_per_atom": 4.1, "centre_eV": -2.9, "lower_mark_eV": -5.6, "upper_mark_eV": -0.4}, "O 2p": {"electrons_per_atom": 5.2, "centre_eV": -3.87, "lower_mark_eV": -5.6, "upper_mark_eV": -1.7}}, "shares_within_0.3_eV_of_the_valence_band_top_percent": {"Cr 3d": 57, "O 2p": 37, "Ca 3d": 2, "the rest": 4}, "shares_within_0.3_eV_of_the_conduction_band_bottom_percent": {"Cr 3d": 77, "O 2p": 15, "Ca 3d": 2, "the rest": 6}, "shares_of_the_highest_filled_state_percent": {"Cr 3d": 58, "O 2p": 37, "Ca 3d": 4, "the rest": 2}, "shares_of_the_lowest_empty_state_percent": {"Cr 3d": 77, "O 2p": 14, "Ca 3d": 2, "the rest": 6}}, "ground_state": {"method": "r²SCAN+U", "program": "our DFT code", "energy_above_hull_meV_per_atom": 157, "magnetic_order": "antiferromagnetic"}, "run_times": {"this_property": ["Our DFT code, r²SCAN+U single point with density of states, 2 runs (36 atoms, 75 k-points, 440-point k-mesh for the density of states, spin-polarised): 8.5 to 12 min each on 16 vCPUs (AMD EPYC).", "Of these, the runs added for the analysis of the shells (methods run: r²SCAN+U) used 3.2 vCPU-hours.", "Of these, the runs added for the analysis of the band edges (methods run: r²SCAN+U) used 2.3 vCPU-hours.", "A calculation may also rest on runs that weren't added for it."]}}